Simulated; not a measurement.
{"formula": "VSi2", "space_group": "P6_222", "property": "pair of antisites", "of": {"defect": "Si and V on each other's sites", "charge": 0}, "method": {"name": "r²SCAN supercell, relaxed in a fixed cell", "program": "dft", "known_error": "It wasn't checked against measurement; in seven tests a larger cell changed it by up to 0.34 eV, and may change it by more where the two atoms aren't neighbours or leave their sites."}, "notes": ["Two nearby atoms of unlike elements, from among Si and V, were exchanged in a ferromagnetic supercell of 72 atoms that repeats every 10.1 Å, and all atoms were relaxed in the fixed cell."], "caution": "The crystal's structure or ground state is in some doubt; see the notes after the results.", "values": {"energy_to_exchange_two_nearby_atoms_eV": 4.19}, "structure": {"cell": {"a": 4.53, "c": 6.325}, "sites": [["V", "3c", 0.5, 0, 0], ["Si", "6i", 0.1626, 0.3252, 0]], "relaxed_in": "r²SCAN", "starting_structure": "a calculated one from the Materials Project"}, "ground_state": {"method": "r²SCAN", "program": "dft", "energy_above_hull_meV_per_atom": 0, "magnetic_order": "ferromagnetic", "kind_of_order_is_decided_in_this_method": false}, "notes_on_the_results": {"notes": ["The cheapest pair is Si–V (2.65 Å), whose exchange takes 4.19 eV.", "The mean distance to the atoms that were nearest to each site goes from 2.56 to 2.65 Å with V on Si's site (4 V and 6 Si, which end at 2.43 to 3.01 Å) and from 2.57 to 2.61 Å with Si on V's site (1 V and 9 Si, which end at 2.44 to 2.98 Å). The distances that shorten by 0.4 Å or more, to under 3.6 Å, are 2 Si–V from 3.14 to 2.66 Å. One V atom moves by 0.7 Å.", "A learned potential (PET-OMat) gave DFT its first guesses, and found no other low minimum by pushing the atoms around this pair, leaving aside any in which it goes back. Also relaxed: Si–V (2.49 Å), 0.40 eV higher; Si–V (2.60 Å), 0.48 eV higher. That comparison is only on the relaxation's coarser k-points.", "The remaining notes are on the crystal's structure and ground state.", "The magnetic order is undecided, since the lowest states are too close to rank with confidence. DFT often gives a metal weak moments that the real one lacks, so this one's may not be real."]}, "run_times": {"this_property": ["The learned potential PET-OMat, relaxations of a supercell with an antisite pair (72 atoms, 3 defect positions): 28 s on 16 vCPUs (Intel Xeon).", "r²SCAN relaxation in a fixed cell, 8 runs (72 atoms, 3×3×3 k-mesh, spin-polarised): from 3.4 min (6 steps) to 7.6 min (8 steps) on 16 vCPUs (AMD EPYC), summing to 40 min.", "r²SCAN single point, 15 runs: from 74 s (9 atoms, 1,536 k-points, spin-polarised) to 4.1 min (72 atoms, 3×3×3 k-mesh, spin-polarised) on 16 vCPUs (AMD EPYC), summing to 43 min.", "r²SCAN single point, 2 runs (9 atoms, 216 k-points, spin-polarised): 26 to 28 s each on 4 vCPUs (AMD EPYC).", "Together these used 22 vCPU-hours.", "Its runs, timed or not, include those on the perfect crystal."]}}